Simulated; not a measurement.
{"formula": "MgSO4·H2O", "space_group": "C2/c", "property": "point defect", "of": {"defect": "Li on Mg's site"}, "method": {"name": "HSE06 supercell at one k-point, with the atoms held where r²SCAN left them after a search in PBEsol, and corrected for its size", "program": "VASP 6.6.1, with our DFT code for the band gap and the permittivities, and pydefect 0.10.1 for the correction", "known_error": "Only two deep acceptors' levels were checked, which were 0.06 and 0.13 eV deeper than measured; it binds localised holes less deeply than our study in r²SCAN, by up to 2 eV in the widest gaps."}, "notes": ["Charges from +1 to −1 were calculated, in a supercell of 90 atoms whose images lie 10.3 Å apart. There, at one mean-value k-point, away from Γ, VASP relaxed eight defect structures with PBEsol, and then, with r²SCAN, the best at each charge that the defect held. A relaxation stops, often at its first step in the second functional, once it is predicted to gain under 4 meV more in the first or 8 meV in the second, and that gain is counted. One that runs out of steps may have up to 50 meV left. The size correction (after Kumagai and Oba) uses a static permittivity of 4.5 to 7.8 by axis.", "Only the nearest neighbours are listed, so longer bonds may be left out.", "The remaining notes are on the crystal's structure and ground state.", "The gap in r²SCAN is typically 20 to 30% too narrow, by our tests."], "caution": "Some of these results are doubtful; see the notes after them.", "structure": {"cell": {"a": 6.783, "b": 7.775, "c": 7.507, "beta": 116.09}, "sites": [["Mg", "4c", 0.25, 0.25, 0], ["H", "8f", 0.0875, 0.0439, 0.7057], ["S", "4e", 0, 0.4113, 0.25], ["O", "4e", 0, 0.8812, 0.25], ["O", "8f", 0.0259, 0.3037, 0.1013], ["O", "8f", 0.1972, 0.477, 0.8466]], "relaxed_in": "r²SCAN", "starting_structure": "a measured one from the Crystallography Open Database"}, "values": {"host_band_gap_eV": 7.67, "stable_charges": [0, -1], "further_charges_may_be_stable": true, "transition_levels": [{"charges": "0/-1", "above_valence_band_eV": 0.78, "below_conduction_band_eV": 6.89}]}, "ground_state": {"method": "r²SCAN", "program": "our DFT code", "energy_above_hull_meV_per_atom": 0, "magnetic_order": "none"}, "notes_on_the_results": {"notes": ["VASP then ran HSE06 on two of the defect's structures and on the perfect cell, with the atoms held. Those are the states that were stable in r²SCAN or might become so, and the hybrid hasn't tested any other charge. The valence-band top is the perfect cell's highest level, moved by r²SCAN's step from its k-point to the true top, and the gap of 7.7 eV is HSE06's by our DFT code.", "As the Fermi level rises through the gap, the defect's charge goes from 0 to −1. (0/−1) lies 0.78 eV above the valence-band top and 6.89 eV below the conduction-band bottom. No positive state was found to be stable in the gap (but no starting structure put a second hole into the first one's distortion).", "Counting from the valence-band top, the study from r²SCAN's energies, in the same gap, has (0/−1) at 2.02 eV. That study's energy at a charge of 0 isn't plain r²SCAN's, whose self-interaction tends to spread a carrier. The trapped hole's energy is taken from its orbital, as calculated in the same structure without that carrier.", "At a charge of −1, it has 6 O at 2.06 to 2.20 Å and 2 H at 2.51 Å, where Mg had 6 O at 2.02 to 2.15 Å and 2 H at 2.55 Å. At a charge of 0, with one unpaired electron and 85% of the atoms' spin on two O, it has 5 O at 1.92 to 2.20 Å, where Mg had 6 O at 2.02 to 2.15 Å (of which 1 O is now 2.38 Å away).", "With self-interaction taken out, the study in r²SCAN traps a hole 2.02 eV from the valence-band top, at a charge of 0. Methods can differ by half an eV or more on such a carrier, even on one structure.", "HSE06 often makes so wide a gap too narrow, by a few tenths of an eV or, in the widest, by over 2 eV, so levels may lie further from one edge or both than is given, and one just inside the true gap may be missed."]}, "run_times": {"this_property": ["Our DFT code, r²SCAN single point (18 atoms, 63 k-points): 14 s on 4 vCPUs (Intel Xeon).", "Our DFT code, HSE06 single point (18 atoms, 30 k-points): 28 s on 16 vCPUs (Intel Xeon).", "Our DFT code, r²SCAN single point with band energies (18 atoms, 135 k-points, bands at 4 k-points): 21 s on 4 vCPUs (Intel Xeon).", "Our DFT code, r²SCAN DFPT Γ-point phonons, permittivity and Born charges with their ground state (18 atoms, 63 k-points, further k-points of its own for the field's response): 24 s on 16 vCPUs (AMD EPYC).", "pydefect, finite-size charge corrections, 15 runs: 2 to 5 s each on 4 vCPUs (AMD EPYC), summing to 39 s.", "Its runs, timed or not, include those on the perfect crystal, and the semilocal search for the defect's structures."]}}